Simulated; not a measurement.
{"formula": "La4Ni3O10", "space_group": "Cmce", "property": "sound speeds, the Debye temperature, and rough estimates of the thermal conductivity", "method": {"name": "Christoffel's equation for sound, starting from the crystal as relaxed in PBEsol", "program": "dft", "in_general": "The elastic constants, from strained cells in the ground state's own method, give the speeds and the Debye temperature. Cahill's model gives the conductivity of a glass, and Slack's formula a rough one for the crystal, with no scattering calculated and the anharmonicity guessed from Poisson's ratio. In our test on 51 measured crystals, with r²SCAN's elastic constants, Slack's was typically off by a factor of 2.6, either way. The ground state's own program gives the stresses. Our own scripts fit the elastic constants to them, and apply the published formulas.", "caveats": ["The ground state's runs didn't search the filling of the open d or f shell, so a state of lower energy, perhaps with a gap, may have been missed."]}, "structure": {"cell": {"a": 5.356, "b": 27.456, "c": 5.418}, "sites": [["La", "8f", 0, 0.0671, 0.5008], ["La", "8f", 0, 0.198, 0.4914], ["Ni", "4a", 0, 0, 0], ["Ni", "8f", 0, 0.1395, 0.9984], ["O", "8e", 0.25, 0.006, 0.25], ["O", "8e", 0.25, 0.1343, 0.25], ["O", "8e", 0.25, 0.356, 0.25], ["O", "8f", 0, 0.07, 0.9576], ["O", "8f", 0, 0.2155, 0.0284]], "relaxed_in": "PBEsol", "starting_structure": "a measured one from the Crystallography Open Database"}, "values": {"longitudinal_sound_speed_of_a_polycrystal_in_km/s": null, "shear_sound_speed_of_a_polycrystal_in_km/s": null, "Debye_mean_of_the_sound_speeds_in_km/s": null, "highest_sound_speed_in_any_direction_in_km/s": null, "lowest_sound_speed_in_any_direction_in_km/s": null, "acoustic_impedance_of_a_polycrystal_in_MRayl": null, "Debye_temperature_from_the_elastic_constants_in_K": null, "least_lattice_thermal_conductivity_at_300_K_by_Cahill's_model_in_W/(m_K)": null, "lattice_thermal_conductivity_at_300_K_by_Slack's_formula_in_W/(m_K)": null}, "notes_on_the_results": {"notes": ["Sound, from the elastic constants by the DFT code's PBEsol: not settled. A strained cell lies 1.3 meV per atom lower than it would if its stress were linear in the strain, so the stresses give no reliable elastic constants. That can happen where a strain lets an open shell's orbitals or spins settle into another state, or where the crystal is near an instability."]}, "run_times": {"this_calculation": ["PBEsol relaxation in a fixed cell for the elastic constants, 7 runs (34 atoms, 9×9×9 k-mesh, spin-polarised): from 34 min (7 steps) to 2.7 h (6 steps) on 16 vCPUs, summing to 10 h.", "PBEsol single point for the elastic constants (34 atoms, 9×9×9 k-mesh, spin-polarised): 9.5 min on 16 vCPUs (Intel Xeon).", "Together these used 169 vCPU-hours."]}}